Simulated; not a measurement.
{"material": "amorphous Hf₈₈Si₁₂ oxide", "family": "amorphous high-κ oxides", "design": {"base": "Hf", "second": "Si", "second_percent": 12, "third": null, "third_percent": 0, "fourth": null, "fourth_percent": 0, "nitrogen": 0}, "nominal_atomic_percent": {"Hf": 29.33, "O": 66.67, "Si": 4.0}, "method": "One cell of this glass, which learned potentials quenched from the melt and DFT then relaxed. One cell's values scatter about the glass's. Springs kept the hot anions from pairing. So fast a quench leaves more disorder than a real glass has, and the composition may really crystallise or unmix. VASP then calculated the cells in r²SCAN+rVV10 at one k-point, without spin. A cell counts as relaxed if no force is over 0.15 eV/Å. A learned potential proposes how the ions follow a strain or a field, and directions in which it slides are pinned. That can leave one cell's modulus a fifth too high. The moduli are Voigt's averages, an upper bound. Neighbours are counted within 1.32 times the cation's usual distance to its three nearest anions, and their means are over the cations. The mean bond length averages each kind of bond's median. The formation energy is from the elements' crystals and molecules, whose runs had their own cutoff and k-meshes, with no correction. The electrons' responses are plain r²SCAN's. The spectrum is of independent electrons on a finer mesh, with the empty bands raised by HSE06's shift. Tauc's line is fitted where α is 30,000 to 200,000 per cm, and no gap is given where it ends well below the cells' lowest transitions. The index is at 633 nm, from ε∞ in a finite field, with that spectrum's dispersion.", "check_against_measurements": {"summary": "Against measurements on dense films and bulk glasses of oxides and oxynitrides, this method's mean error, and its root-mean-square error in a change, were: density 1% low and 5% (45 cases); Young's modulus 18% low and 21% (29 cases); index 1% high and 3% (34 cases); dielectric constant κ 3% low and 37% (76 cases); Tauc gap 13% low and 23% (31 cases, and 1 with no value). Over amorphous materials of all sorts, they were 1% high and 2% for 50 bond lengths, and 1% high and 13% for 53 coordination numbers. No formation energy or thermal conductivity was compared.", "properties": {"density": {"bar": "met", "least_change_taken_as_resolved": "12%"}, "Young's modulus": {"bar": "missed, with an error in a change of 21% (23% among films), against a bar of 11% and 64% for predicting no change", "least_change_taken_as_resolved": "26%"}, "refractive index": {"bar": "missed, with an error in a change of 4.1% among films, against a bar of 3.5% and 19% for predicting no change", "least_change_taken_as_resolved": "7%"}, "dielectric constant κ": {"bar": "missed, with an error in a change of 37% (45% among films), against a bar of 15% and 90% for predicting no change", "least_change_taken_as_resolved": "57%"}, "Tauc gap": {"bar": "missed, with an error in a change of 23%, against a bar of 9% and 39% for predicting no change", "least_change_taken_as_resolved": "26%"}, "mean bond length": {"bar": "missed, with an error in a change of 2.7% among films, against a bar of 2% and 22% for predicting no change", "least_change_taken_as_resolved": "4%"}, "mean coordination number": {"bar": "missed, with an error in a change of 13% (15% among films), against a bar of 10% and 69% for predicting no change", "least_change_taken_as_resolved": "17%"}}}, "atoms_in_the_cell": {"Hf": 29, "O": 66, "Si": 4}, "density_g_per_cm3": 8.552, "youngs_modulus_gpa": 131.264, "mean_coordination": 6.0, "mean_bond_length_angstrom": 2.066, "formation_energy_ev_per_atom": -3.62, "static_dielectric_constant": 15.504, "refractive_index": 2.02, "tauc_gap_ev": 5.655, "bulk_modulus_gpa": 111.674, "shear_modulus_gpa": 50.328, "electronic_dielectric_constant": 3.973, "hse06_gap_between_levels_at_gamma_ev": 5.524, "failures": [], "structure_from_the_learned_potential": {"cubic_cell_side_angstrom": 10.773, "positions_angstrom": {"Hf": [[9.051, 9.35, 10.609], [6.909, 3.785, 9.808], [6.73, 0.667, 0.594], [3.892, 4.913, 0.964], [5.225, 6.48, 3.663], [8.009, 3.982, 2.174], [3.825, 2.393, 9.141], [4.725, 4.93, 6.933], [1.309, 2.94, 6.802], [9.539, 9.131, 3.138], [10.003, 2.073, 9.067], [9.577, 0.884, 5.622], [8.503, 4.111, 6.772], [0.006, 5.667, 4.517], [6.054, 10.677, 8.277], [9.854, 1.152, 1.43], [9.739, 6.227, 0.311], [0.544, 3.726, 1.674], [6.989, 7.264, 8.502], [3.095, 4.044, 4.115], [1.737, 5.229, 9.27], [2.22, 10.346, 0.389], [0.001, 7.27, 7.494], [3.747, 0.966, 5.782], [4.654, 10.155, 3.047], [2.178, 7.996, 4.429], [3.613, 7.921, 9.016], [6.251, 2.456, 5.014], [1.426, 0.469, 3.677]], "O": [[5.763, 1.51, 9.704], [9.617, 8.007, 1.385], [10.015, 5.241, 2.347], [1.025, 1.631, 2.079], [10.037, 0.376, 3.579], [6.687, 3.025, 3.252], [8.374, 10.377, 1.72], [7.208, 5.914, 2.787], [5.901, 9.009, 1.801], [8.224, 2.89, 8.514], [3.946, 5.773, 5.166], [3.262, 6.265, 10.252], [10.578, 6.181, 9.196], [2.913, 10.122, 4.934], [4.614, 4.704, 2.974], [4.726, 6.752, 1.609], [2.955, 3.762, 10.261], [1.194, 4.058, 5.019], [5.645, 7.629, 10.062], [8.154, 2.234, 5.495], [4.44, 9.691, 8.318], [0.815, 1.188, 5.545], [0.723, 9.106, 3.622], [4.325, 3.158, 5.548], [2.843, 1.909, 4.166], [8.793, 7.819, 7.11], [5.26, 3.809, 8.575], [10.053, 2.574, 6.882], [6.74, 6.903, 5.01], [0.818, 5.242, 0.377], [5.606, 4.179, 0.481], [8.286, 4.869, 0.246], [8.558, 9.645, 4.994], [6.539, 4.205, 6.129], [8.343, 7.501, 9.992], [7.68, 2.433, 0.739], [4.157, 8.18, 3.811], [5.222, 0.759, 1.744], [0.704, 9.217, 6.925], [2.024, 6.97, 8.123], [10.101, 5.413, 6.611], [3.015, 1.098, 10.39], [0.92, 7.063, 5.665], [10.505, 2.688, 0.142], [1.704, 6.323, 3.457], [2.011, 9.409, 9.303], [10.309, 8.972, 9.089], [0.516, 0.675, 8.476], [5.003, 6.751, 7.796], [2.814, 4.349, 7.525], [0.2, 10.232, 0.821], [8.688, 4.883, 4.656], [5.526, 1.214, 6.882], [2.454, 3.933, 2.185], [2.791, 10.3, 2.346], [7.51, 5.356, 8.314], [9.587, 2.826, 2.615], [7.091, 9.939, 9.957], [9.12, 0.65, 10.255], [3.727, 8.857, 0.251], [9.276, 7.266, 4.065], [6.742, 9.033, 7.178], [5.362, 0.594, 4.481], [8.727, 10.67, 7.219], [0.708, 3.501, 8.642], [2.831, 1.694, 7.454]], "Si": [[7.97, 6.282, 4.186], [8.242, 9.245, 6.554], [5.09, 8.08, 0.756], [0.727, 9.867, 8.387]]}}, "structure_relaxed_by_dft": {"cubic_cell_side_angstrom": 10.72, "positions_angstrom": {"Hf": [[8.996, 9.287, 10.557], [6.868, 3.715, 9.751], [6.623, 0.598, 0.697], [3.9, 4.896, 0.951], [5.217, 6.441, 3.654], [7.966, 3.952, 2.181], [3.834, 2.327, 9.147], [4.682, 4.904, 6.893], [1.31, 2.975, 6.765], [9.517, 9.093, 3.101], [9.951, 2.067, 9.016], [9.566, 0.857, 5.631], [8.462, 4.082, 6.727], [0.047, 5.653, 4.445], [6.107, 10.646, 8.241], [9.742, 1.173, 1.426], [9.681, 6.174, 0.309], [0.554, 3.696, 1.659], [6.95, 7.209, 8.434], [3.121, 3.955, 4.056], [1.738, 5.22, 9.224], [2.147, 10.267, 0.404], [10.713, 7.214, 7.434], [3.731, 0.947, 5.813], [4.582, 10.149, 3.087], [2.201, 7.969, 4.404], [3.595, 7.919, 8.948], [6.229, 2.423, 5.024], [1.405, 0.47, 3.649]], "O": [[5.757, 1.509, 9.712], [9.551, 7.938, 1.383], [9.955, 5.231, 2.317], [1.015, 1.611, 2.04], [9.975, 0.399, 3.586], [6.647, 2.993, 3.254], [8.299, 10.319, 1.726], [7.19, 5.898, 2.763], [5.835, 9.11, 1.71], [8.16, 2.826, 8.451], [3.914, 5.73, 5.113], [3.279, 6.244, 10.181], [10.516, 6.139, 9.138], [2.925, 10.052, 4.902], [4.622, 4.677, 2.942], [4.764, 6.742, 1.599], [2.97, 3.748, 10.194], [1.217, 4.026, 4.912], [5.611, 7.635, 9.984], [8.128, 2.181, 5.482], [4.441, 9.709, 8.275], [0.862, 1.209, 5.523], [0.718, 9.084, 3.65], [4.288, 3.115, 5.555], [2.904, 1.837, 4.095], [8.723, 7.767, 7.081], [5.214, 3.796, 8.537], [10.011, 2.584, 6.836], [6.729, 6.859, 5.012], [0.834, 5.228, 0.383], [5.612, 4.111, 0.511], [8.247, 4.783, 0.234], [8.53, 9.598, 4.973], [6.501, 4.189, 6.084], [8.283, 7.441, 9.94], [7.704, 2.305, 0.82], [4.184, 8.15, 3.769], [5.106, 0.857, 1.825], [0.611, 9.198, 6.818], [1.994, 6.985, 8.091], [10.068, 5.382, 6.556], [2.98, 1.076, 10.391], [0.986, 6.993, 5.639], [10.432, 2.692, 0.141], [1.668, 6.369, 3.349], [1.995, 9.412, 9.21], [10.261, 8.921, 9.032], [0.491, 0.691, 8.331], [4.964, 6.728, 7.736], [2.75, 4.412, 7.432], [0.144, 10.133, 0.911], [8.662, 4.837, 4.611], [5.501, 1.268, 6.914], [2.47, 3.901, 2.143], [2.736, 10.19, 2.337], [7.476, 5.299, 8.261], [9.569, 2.834, 2.645], [7.06, 9.9, 9.93], [9.146, 0.611, 10.172], [3.652, 8.799, 0.237], [9.259, 7.24, 4.056], [6.654, 8.958, 7.118], [5.366, 0.556, 4.547], [8.564, 10.625, 7.214], [0.71, 3.495, 8.614], [2.823, 1.73, 7.458]], "Si": [[7.958, 6.252, 4.167], [8.156, 9.185, 6.509], [5.051, 8.077, 0.729], [0.701, 9.828, 8.294]]}}, "run_times": ["melt and quench on the learned potential PET-MAD-S 1.6 (with VASP's single points, to correct its pressure), 6 runs (99 atoms): 3,299 to 7,739 s each on 4 vCPUs (AMD EPYC, Intel Xeon).", "r²SCAN+rVV10 relaxation in VASP, 6 runs (99 atoms): 242 to 2,889 s each on 16 vCPUs (AMD EPYC, Intel Xeon).", "r²SCAN response to a field in VASP, 4 runs (99 atoms): 1,080 to 3,449 s each on 16 vCPUs (AMD EPYC, Intel Xeon).", "r²SCAN+rVV10 force constants in VASP, 4 runs (99 atoms): 465 to 648 s each on 16 vCPUs (AMD EPYC, Intel Xeon).", "r²SCAN+rVV10 elastic constants in VASP, 6 runs (99 atoms): 798 to 1,138 s each on 16 vCPUs (AMD EPYC, Intel Xeon).", "HSE06 levels in VASP, 4 runs (99 atoms): 181 to 252 s each on 16 vCPUs (AMD EPYC, Intel Xeon).", "r²SCAN optical spectrum in VASP, 4 runs (99 atoms): 606 to 772 s each on 16 vCPUs (AMD EPYC, Intel Xeon)."]}